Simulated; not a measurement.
{"formula": "Co3MnTe4", "space_group": "P-43m", "property": "electronic permittivity and Born charges", "method": {"name": "HSE06 perturbation theory, with the ions held, on the structure from r²SCAN, in its magnetic order and averaged over that order's domains", "program": "dft", "known_error": "In our tests of HSE06 on 15 magnetic insulators, beside four in which it gave no value or didn't finish, the electronic permittivity was typically 6% from the measured one, and no crystal's mean error was much over 10%, except in two compounds of Eu, whose values were 20 and 51% too high."}, "notes": ["HSE06, or a U, can also open a gap in a crystal that is really a metal, and an insulator's response then doesn't apply to it.", "The indices and the reflectance, at normal incidence, hold well below the gap and above the vibrations, and the polarisability is by Clausius and Mossotti's relation.", "Tensors have x along a and y in the plane of a and b, and a Born tensor is that of the atom at its site's listed position, with a row for each direction of the field.", "The structure's stability wasn't tested in HSE06.", "The remaining notes are on the crystal's structure and ground state.", "r²SCAN can give a metal moments that are too large, or that the real one lacks, and can choose the wrong order.", "r²SCAN puts the magnetic metals Cr, Fe and Co too low in energy beside many of their compounds, so this crystal's energy above the hull may be too high."], "caution": "Some of these results are doubtful; see the notes after them.", "structure": {"cell": {"a": 5.941}, "sites": [["Co", "3c", 0, 0.5, 0.5], ["Mn", "1b", 0.5, 0.5, 0.5], ["Te", "4e", 0.2405, 0.2405, 0.2405]], "relaxed_in": "r²SCAN", "starting_structure": "a guess, made by putting other elements into a known structure and scaling its cell"}, "values": {"electronic_permittivity": 8.33, "refractive_index": 2.89, "principal_refractive_indices": [2.886, 2.886, 2.886], "birefringence": 0.0, "reflectance_below_the_gap": 0.236, "electronic_polarisability_Å3_per_formula_unit": 35.5, "electronic_permittivity_tensor": [[8.33, 0, 0], [0, 8.33, 0], [0, 0, 8.33]], "born_charges_e": [{"site": "Co", "mean": 1.19, "tensor": [[2.05, 0, 0], [0, 0.76, 0], [0, 0, 0.76]]}, {"site": "Mn", "mean": 1.27}, {"site": "Te", "mean": -1.21, "tensor": [[-1.21, 0.2, 0.2], [0.2, -1.21, 0.2], [0.2, 0.2, -1.21]]}]}, "ground_state": {"method": "r²SCAN", "program": "dft", "energy_above_hull_meV_per_atom": 125, "magnetic_order": "antiferromagnetic"}, "notes_on_the_results": {"notes": ["The crystal has no gap in r²SCAN, and a separate run found one of 1.21 eV in HSE06. Spin–orbit coupling, which is left out, may narrow this gap. In our tests on 257 tellurides, it took 0.2 eV off the gap in the median, and up to 0.6.", "Where the gap without exact exchange is narrow or closed, as it is here, HSE06's electronic permittivity can be far off.", "The remaining notes are on the crystal's structure and ground state.", "Started from a learned potential's guess instead, DFT relaxes the crystal into another form, with space group Cm and 25.76 Å³ per atom, which is 6 meV per atom lower, and which the energy above the hull doesn't count.", "In its magnetic order, a distortion strains the crystal by up to 2.2% and shifts atoms by up to 0.08 Å, which is averaged out in the structure that is given.", "The ground state's bands, in r²SCAN, touch or overlap only slightly, and that functional can close a real gap."]}, "run_times": {"this_property": ["HSE06 single point (16 atoms, 18 k-points, spin-polarised): 2.5 min on 16 vCPUs (Intel Xeon).", "HSE06 DFPT permittivity and Born charges with their ground state (16 atoms, 18 k-points, further k-points of its own for the field's response, spin-polarised): 23 min on 32 vCPUs (Intel Xeon).", "Together these used 13 vCPU-hours."]}}